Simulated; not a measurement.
{"formula": "In2Te3", "space_group": "Cc", "property": "effective masses", "method": {"name": "r²SCAN+rVV10 without spin–orbit coupling or phonons, as the bare bands' conductivity masses, averaged over each edge's carriers at 300 K", "program": "The DFT code and BoltzTraP2 26.3.1", "known_error": "In our tests against HSE06 with spin–orbit coupling, r²SCAN's mean masses were 8% off for the electrons of 12 semiconductors and 13% off for the holes of nine, which were mostly too light."}, "notes": ["A carrier's mass is the harmonic mean over directions.", "The distance to the next band is the least at one k-point, among the states within 0.1 eV of the edge.", "Spin–orbit coupling on its heavy atoms can change the masses markedly.", "The remaining notes are on the crystal's structure and ground state.", "Without spin–orbit coupling, a narrow gap in r²SCAN+rVV10 of a compound of Sb, Te, Hg or Tl can be too wide as well as too narrow.", "With spin–orbit coupling a gap in r²SCAN+rVV10 is usually too narrow, so it needn't be nearer the real one than the gap without."], "structure": {"cell": {"a": 13.137, "b": 7.614, "c": 8.373, "beta": 120.33}, "sites": [["In", "4a", 0, 0.0663, 0], ["In", "4a", 0.1612, 0.4068, 0.4978], ["Te", "4a", 0.0127, 0.4236, 0.1094], ["Te", "4a", 0.2194, 0.0806, 0.6531], ["Te", "4a", 0.3605, 0.3752, 0.1109]], "relaxed_in": "r²SCAN+rVV10", "starting_structure": "a calculated one from the Open Quantum Materials Database"}, "values": {"electron_mass_mₑ": 0.15, "electron_masses_by_direction_mₑ": {"normal to the ab plane": 0.12, "along a": 0.15, "along b": 0.17}, "electron_density_of_states_mass_mₑ": 0.14, "effective_density_of_conduction_states_at_300_K_per_cm3": 1.3e+18, "conduction_bottom_at": "Γ", "distance_to_the_next_conduction_band_eV": 0.06, "hole_mass_mₑ": 0.59, "hole_masses_by_direction_mₑ": {"at 3° from c": 0.26, "at 3° from the normal to the bc plane": 1.1, "along b": 2.9}, "hole_density_of_states_mass_mₑ": 0.93, "effective_density_of_valence_states_at_300_K_per_cm3": 2.2e+19, "valence_top_at": "Γ", "distance_to_the_next_valence_band_eV": 0.25}, "measured": ["Measured on In2Te3 (α, cubic, F-43m): electron mass 0.7 m_e.", "Measured on In2Te3 (α, F-43m): electron mass 0.7 m_e (density-of-states).", "Measured on In2Te3 (F-43m): electron mass 0.7 m_e (300 K).", "Measured on In2Te3 (α, F-43m): hole mass 1.23 m_e (334 K, Hall effect).", "Measured on In2Te3 (F-43m): hole mass 1.23 m_e (300 K).", "Measured on In2Te3 (α, F-43m): hole mass 1.23 m_e.", "Measured on In2Te3 (α (ordered, low-temperature), F-43m): hole mass 1.1 m_e (approximate, from transport in intrinsic region)."], "ground_state": {"method": "r²SCAN+rVV10", "program": "dft", "energy_above_hull_meV_per_atom": 7, "magnetic_order": "none"}, "notes_on_the_results": {"notes": ["The remaining notes are on the crystal's structure and ground state.", "The crystal lies 7 meV per atom above another structure of this formula, one from our own calculations in space group Cc too but with its atoms arranged differently."]}, "run_times": {"this_property": ["r²SCAN+rVV10 single point with band energies, 6 runs (10 atoms, 64 k-points): from 15 s (bands at 46 k-points) to 44 s (bands at 320 k-points) on 16 vCPUs (AMD EPYC), summing to 3.3 min.", "BoltzTraP2, band interpolation and Boltzmann transport (10 atoms, 4 bands, 809 irreducible k-points): 25 s on 4 vCPUs (AMD EPYC).", "Together these used 55 vCPU-minutes."]}}